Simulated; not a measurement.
{"property": "core-level binding energies and their shifts (XPS)", "surface": "amorphous SiO₂ with 4.1 OH per nm²", "species": "What this step leaves on the surface.", "step": "Later ligand exchange, on amorphous SiO₂ with 4.1 OH per nm²: first GeF₄ binds at O–H and loses F as HF; and in this step the grafted group loses F as HF to another O–H", "equation": "O–H* + O–GeF₃* → (O)₂GeF₂* + HF", "notation": "A star marks what is bound to the surface. The atoms before a grafted atom count the surface's hydrogens that its ligands have taken, and it may be bonded to more.", "molecules": ["GeF₄, germanium tetrafluoride", "HF, hydrogen fluoride"], "structure_from": "r²SCAN+rVV10 in our DFT code relaxed it, after a search with a learned potential. In that functional the step's energy is +0.70 eV, where a negative one is downhill. That doesn't show that the step occurs, and the product may have lower forms.", "series": ["Core levels after a step on amorphous SiO₂ with 4.1 OH per nm²: first MF₄ binds at O–H and loses F as HF; and in this step the grafted group loses F as HF to another O–H, changing the central atom M", "Core levels after a step on amorphous SiO₂ with 4.1 OH per nm²: first GeL₄ binds at O–H and loses L as HL; and in this step the grafted group loses L as HL to another O–H, changing the ligand L"], "slab": "The slab was cut from a glass that the learned potential PET-MAD-S 1.6 quenched from the melt, and that r²SCAN+rVV10 relaxed to zero stress. Its lower part is held, and the cut bonds there are capped with H or OH. That potential chose which silanols to condense, and annealed the top, and r²SCAN+rVV10 then chose among several forms. Here its cell has 60 O, 29 Si, 10 H, Ge and 2 F in all, on 1.45 nm², which makes 0.69 of the added species per nm². This is one patch of 1.5 nm² of one glass, whose sites differ from each other and from other patches'. It has strained small rings, and hollows about 5 Å deep. The clean face is metastable, as a rearranged form of a slab of 101 atoms lies about 1.6 eV lower in r²SCAN+rVV10.", "definition": "A binding energy is the energy that takes one electron out of that atom's core shell, with the other electrons relaxed and the nuclei held, as in the main line of an X-ray photoelectron spectrum (XPS). It counts from the clean face's vacuum level, with the substrate's own lines held where they are on the clean face, as spectra are aligned in practice. A measured spectrum counts from the sample's Fermi level, and so lies several eV lower, so it's the distances between the lines here, the substrate's included, that compare with one. A shift is this line less the other, so that a positive one is a higher binding energy. Its initial-state part is the change in the depth of the shell's Kohn–Sham level without a hole, and its final-state part is the rest, which is negative where the hole is better screened. Satellites, multiplets and vibrations are left out.", "method": "Plane-wave PAW DFT in VASP 6.6.1, in r²SCAN, HSE06 and PBEsol, all on that one structure, with a cutoff of 450 eV, real-space projectors, Gaussian smearing of 0.05 eV, the Γ point, and the Coulomb kernel cut off across the vacuum. The PAW files are O, Si_GW, H, Ge_d and F. Each energy is the difference of two self-consistent total energies, with and without the hole (ΔSCF). The hole is spherical and has no spin, and the rest of the core is frozen. The runs have no spin. The electron leaves the slab. Our own classical correction turns the thin slab, with a hole in every cell, into a thick solid with one hole. It treats the hole as a charge in a layered dielectric (after Komsa and Pasquarello, Phys. Rev. Lett. 110, 095505, 2013), whose permittivity is the slab's own answer to a field in r²SCAN. With a hole the bands' fillings are held, with few or no empty bands, so VASP's warnings of too few bands and of their order are expected. The energy is minimised until a step gains under 3 meV, or for at most 16 steps (twice, if those still gain over 30), in PBEsol from the ground state's orbitals, and then in each other functional from the last one's. That aims at the state which grows out of the ground state, though where the hole pulls an empty level down, electrons can drift into it. Ge's 3d shell is in the valence, so a hole in its 3p shell stands in for one in 3d. Charges are Bader's, from critic2, and count the hole's own. They're only a rough guide to a shift, since a hole makes its atom's basin swell, and the border between two atoms of one element moves easily. So a species' gain of Bader electrons overstates what the hole draws from the slab, most of all where its atom is bonded to the surface. A bond here is a distance within about 0.4 Å of the sum of two covalent radii.", "scale": "The calculation gives only differences, so each functional is made to match one measured line of each element, which no shift depends on: Ge 3d5/2 at 36.85 eV in GeH4 gas (our estimate from the unresolved doublet's 36.9 eV in Perry and Jolly, 1973, on a later calibration); F 1s at 694.31 eV in HF gas (as given by Beach, 1985); O 1s at 539.9 eV in H2O gas (as given by Ozaki et al., 2016); Si 2p3/2 at 107.1 eV in SiH4 gas (our estimate from the 107.3 eV that Ozaki et al., 2016 give for Si 2p, which we take for the doublet's centre).", "known_errors": "Our lab check was on OH, water and small molecules on oxides, half of them on TiO₂. r²SCAN missed 14 measured shifts between two lines of one element in one sample by 0.30 eV on average, or 11% of their mean size (HSE06 by 0.31 eV and PBEsol by 0.29 eV), and by 1.1 at most, and had the right sign in 14 of the 14 of 0.2 eV or more. It missed 4 distances between lines of unlike elements by 0.34 eV on average, or 0.16% (HSE06 by 0.26 eV and PBEsol by 0.53 eV), and by 0.5 at most. That met our own marks. It had no case like this one, with such a species on this sort of substrate, so these values' errors may be larger. On the molecules by which we chose the PAW files, r²SCAN's shifts differed on average from those of all-electron PySCF, whose whole core relaxes, by 0.04 eV for Ge (1%; 5 molecules; 0.10 eV in the final-state part alone), 0.03 eV for F (3%; 8 molecules; 0.01 eV in the final-state part alone), 0.03 eV for O (2%; 8 molecules; 0.05 eV in the final-state part alone) and 0.18 eV for Si (7%; 6 molecules; 0.11 eV in the final-state part alone). In tests on a few insulators and semiconductors, a line moved by 0.03 eV on average and 0.16 at most with the holes twice as far apart, at the same coverage (21 holes, in PBEsol); by 0.03 eV on average and 0.10 at most with a thicker slab (9 holes, in PBEsol); by 0.01 eV on average and 0.08 at most with a finer k-mesh (15 holes, in PBEsol); by 0.03 eV on average and 0.13 at most with a cutoff of 600 eV and exact projectors (9 holes, in r²SCAN). Between our thin slabs of one compound, the distance of the substrate's own lines from each other varies by up to about 0.4 eV (0.7 in SrTiO₃). No shift of a surface species from a free molecule was checked against measurements, and such a one also has the error of the face's vacuum level. The lines are for this coverage, and include the field of the species in the other cells. In three PBEsol tests outside metals, a quarter of the coverage moved a line by 0.14 to 0.37 eV, or 14 to 27% of the species' change to the vacuum level. A line also depends on its structure: bonds 0.02 Å shorter moved one molecule's Hf 4f by 0.22 eV.", "substrate": {"about": "Its own lines are of a hole on one atom near the clean slab's middle, which is only 5 Å under its outermost atoms, moved by their initial-state shifts to the mean of that element's atoms there.", "binding_energy_eV": {"Si 2p3/2": {"r²SCAN": 108.86, "HSE06": 108.91, "PBEsol": 108.59}, "O 1s": {"r²SCAN": 538.2, "HSE06": 538.17, "PBEsol": 538.16}}, "standard_deviation_of_those_atoms'_levels_in_r²SCAN_eV": {"Si": 0.18, "O": 0.16}, "electronic_permittivity_in_the_slab's_middle_in_r²SCAN": 2.3, "change_of_the_vacuum_level_from_the_clean_face's_in_r²SCAN_eV": 0.26}, "lines": [{"line": "Ge 3d5/2", "atom": "Ge1", "which_is": "Ge in F2Ge, bonded to 2 F, and to 2 O of the surface", "atoms_like_it_with_itself": 1, "bond_lengths_ang": {"F": [1.69, 1.73], "surface O": [1.7, 1.71]}, "height_over_the_clean_face's_outermost_heavy_atom_ang": 0.5, "binding_energy_eV": {"r²SCAN": 39.43, "HSE06": 39.6, "PBEsol": 39.25}, "shifts": [{"from": "free GeF4's Ge bonded to 4 F", "eV": {"r²SCAN": -1.63, "HSE06": -1.65, "PBEsol": -1.64}, "initial-state_part_in_r²SCAN_eV": -0.35, "final-state_part_in_r²SCAN_eV": -1.28}], "in_r²SCAN": {"bader_charge_without_and_with_the_hole_e": [2.63, 2.99], "species'_gain_of_bader_electrons_with_the_hole": 0.4, "correction_for_the_hole's_images_already_included_eV": 2.39}}, {"line": "F 1s", "atom": "F2", "which_is": "F in F2Ge, bonded to Ge", "atoms_like_it_with_itself": 2, "bond_lengths_ang": {"Ge": [1.69]}, "height_over_the_clean_face's_outermost_heavy_atom_ang": 2.0, "binding_energy_eV": {"r²SCAN": 692.76, "HSE06": 692.78, "PBEsol": 692.71}, "shifts": [{"from": "free GeF4's F bonded to Ge", "eV": {"r²SCAN": -1.09, "HSE06": -1.08, "PBEsol": -1.12}, "initial-state_part_in_r²SCAN_eV": -0.21, "final-state_part_in_r²SCAN_eV": -0.88}], "in_r²SCAN": {"bader_charge_without_and_with_the_hole_e": [-0.67, 0.07], "species'_gain_of_bader_electrons_with_the_hole": 0.27, "range_of_the_like_atoms'_initial-state_shifts_from_this_one_eV": [0.0, 0.18], "correction_for_the_hole's_images_already_included_eV": 2.52}}, {"line": "O 1s", "atom": "O3", "which_is": "surface O bonded to Si, and to Ge of the species", "atoms_like_it_with_itself": 2, "bond_lengths_ang": {"Si": [1.62], "species Ge": [1.7]}, "height_over_the_clean_face's_outermost_heavy_atom_ang": -0.7, "binding_energy_eV": {"r²SCAN": 538.57, "HSE06": 538.57, "PBEsol": 538.56}, "shifts": [{"from": "the substrate's own line", "eV": {"r²SCAN": 0.37, "HSE06": 0.4, "PBEsol": 0.39}, "initial-state_part_in_r²SCAN_eV": 0.37, "final-state_part_in_r²SCAN_eV": 0.0}], "in_r²SCAN": {"bader_charge_without_and_with_the_hole_e": [-1.45, -0.81], "range_of_the_like_atoms'_initial-state_shifts_from_this_one_eV": [0.0, 0.16], "correction_for_the_hole's_images_already_included_eV": 2.3}}], "agreement_of_the_functionals": {"shifts_whose_sign_they_agree_on": 3, "shifts_whose_sign_they_disagree_on": 0, "their_mean_span": "0.03 eV, or 3% of the shifts' mean size"}, "clean_face's_top_atoms'_binding_energies_in_r²SCAN_eV": ["O bonded to H and Si, 0.0 Å deep: 537.80", "O bonded to H and Si, 0.4 Å deep: 538.92", "O bonded to 2 Si, 2.8 Å deep: 538.15"], "structure": {"about": "In Å, with z along the outward normal. The atoms with lines are numbered, and the rest of the species and the slab's nearest atoms follow.", "cell_ang": [[12.048, 0.0, 0.0], [-0.184, 12.041, 0.0], [0.0, 0.0, 23.0]], "atoms": ["Ge1 0.00 0.00 0.00", "F2 -0.49 0.65 1.48", "O3 0.17 1.10 -1.29", "F 1.59 -0.64 0.23", "Si 0.02 2.52 -2.03", "O -1.02 -1.28 -0.51", "H 2.75 0.68 -0.82", "H 2.81 -2.45 -0.29", "O -0.30 2.16 -3.59", "O 1.47 3.24 -1.95", "O -1.11 3.40 -1.32", "O 3.22 1.51 -0.78", "Si -0.89 -2.13 -1.89", "O 2.98 -3.15 -0.92", "O -1.12 -1.14 -3.17", "Si 2.99 2.70 -1.84", "O 0.51 -2.96 -1.89", "H -1.19 4.35 -1.47"]}, "run_times": ["the ground state of a slab in VASP, in PBEsol and then r²SCAN and then HSE06, with its answer to a field (102 atoms): 999 s on 16 vCPUs (AMD EPYC).", "a core hole of a slab in VASP, in PBEsol and then r²SCAN and then HSE06, 3 runs (102 atoms): 402 to 509 s each on 16 vCPUs (AMD EPYC, Intel Xeon)."]}